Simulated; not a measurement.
{"formula": "V7Ni", "space_group": "I4/mmm", "property": "orbital make-up of the electronic states", "method": {"name": "r²SCAN, with Löwdin's projections of the states", "program": "our DFT code", "known_error": "In our tests on 61 crystals, our DFT code and VASP agreed within 0.05 eV on a centre and 1 point on a share nine times in ten, but another choice of orbitals often changes a share by 10 to 60% of itself, and typically moves a centre by 0.1 eV, or by 0.3 for an early metal's d and 0.7 for a metal's p."}, "notes": ["Our DFT code projects the states on free atoms' orbitals, made orthogonal by Löwdin's method, and our own script averages over energy, so counts and shares are approximate.", "A shell's centre is the mean energy of the middle 80% of its filled states, over all its element's atoms, and its marks are the means around their 10% and 90% points. Its count includes its share of the bonds, so a formally empty shell has one too.", "Energies are from the Fermi level, and states are counted down to −12 eV, or −17 for V 3d. A shell may have gaps between its marks, so its centre is a mean and needn't be a level. Weight in a distant band can pull a mark far out, and the centre too.", "Densities of states are of both spins, and are converged to about 5%, except beside narrow peaks and in dips. Those at the Fermi level are averaged over about 0.1 eV, so beside a steep edge they take in its tail.", "The rest of the states lies in shells that aren't named, such as most elements' outer s, or in no orbital, as between the atoms. Most metals' empty p shells aren't projected on, so their neighbours' counts and shares take in part of that weight."], "caution": "The crystal's structure or ground state is in some doubt; see the notes after the results.", "values": {"filled_shells": {"V 3d": {"electrons_per_atom": 4.0, "centre_eV": -1.56, "lower_mark_eV": -3.3, "upper_mark_eV": -0.4}, "Ni 3d": {"electrons_per_atom": 8.7, "centre_eV": -2.72, "lower_mark_eV": -3.6, "upper_mark_eV": -1.3}}, "states_at_the_fermi_level_per_eV_per_atom": 0.85, "mean_states_per_eV_per_atom_in_ranges_from_the_fermi_level": {"−1.5 to 0 eV": 1.5, "−0.3 to 0 eV": 0.98, "0 to 0.3 eV": 0.9, "0 to 1.5 eV": 1.01}, "shares_at_the_fermi_level_percent": {"V 3d": 79, "Ni 3d": 7, "the rest": 14}, "states_at_the_fermi_level_per_eV_per_atom_of_its_element": {"V 3d": 0.77, "Ni 3d": 0.45}}, "structure": {"cell": {"a": 4.164, "c": 11.834}, "sites": [["V", "2a", 0, 0, 0], ["V", "4e", 0, 0, 0.2457], ["V", "8g", 0, 0.5, 0.1255], ["Ni", "2b", 0, 0, 0.5]], "relaxed_in": "r²SCAN", "starting_structure": "a calculated one from the Alexandria database"}, "ground_state": {"method": "r²SCAN", "program": "our DFT code", "energy_above_hull_meV_per_atom": 22, "magnetic_order": "antiferromagnetic", "kind_of_order_is_decided_in_this_method": false}, "notes_on_the_results": {"notes": ["Within 1.5 eV of the Fermi level the density of states, per eV and atom and averaged over about 0.1 eV, is highest (1.92) at −0.70 eV. It stays above half of that from −1.78 to −0.08 eV, which reaches beyond those 1.5 eV. Within 1.5 eV of the Fermi level it is lowest (0.48) at +0.85 eV.", "The remaining notes are on the crystal's structure and ground state.", "The magnetic order is undecided, since the lowest states are too close to rank with confidence. Only some starts reach its moments, and DFT often gives such a metal moments that the real one lacks, so this one's may not be real."]}, "run_times": {"this_property": ["Our DFT code, r²SCAN single point with density of states (16 atoms, 405 k-points, 2,601-point k-mesh for the density of states, spin-polarised): 3.5 min on 16 vCPUs (AMD EPYC)."]}}